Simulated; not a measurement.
{"formula": "Ba2Mn5Ge4", "space_group": "C2/m", "property": "orbital make-up of the electronic states", "method": {"name": "r²SCAN, with Löwdin's projections of the states", "program": "our DFT code", "known_error": "In our tests on 61 crystals, our DFT code and VASP agreed within 0.05 eV on a centre and 1 point on a share nine times in ten, but another choice of orbitals often changes a share by 10 to 60% of itself, and typically moves a centre by 0.1 eV, or by 0.3 for an early metal's d and 0.7 for a metal's p."}, "notes": ["Our DFT code projects the states on free atoms' orbitals, made orthogonal by Löwdin's method, and our own script averages over energy, so counts and shares are approximate.", "A shell's centre is the mean energy of the middle 80% of its filled states, over all its element's atoms, and its marks are the means around their 10% and 90% points. Its count includes its share of the bonds, so a formally empty shell has one too.", "Energies are from the Fermi level, and states are counted down to −12 eV, or −17 for Ba 5p, Ge 4s and Ge 4p. A shell may have gaps between its marks, so its centre is a mean and needn't be a level. Weight in a distant band can pull a mark far out, and the centre too.", "Densities of states are of both spins, and are converged to about 5%, except beside narrow peaks and in dips. Those at the Fermi level are averaged over about 0.1 eV, so beside a steep edge they take in its tail.", "The rest of the states lies in shells that aren't named, such as most elements' outer s, or in no orbital, as between the atoms. Most metals' empty p shells aren't projected on, so their neighbours' counts and shares take in part of that weight.", "The empty d shell of Ba is projected on for the shares, and not for the counts.", "The d shell of Ba is wide enough to take in part of the neighbours' states, so its weight at the Fermi level can be too high.", "These states are calculated without spin–orbit coupling, which would split Ba 5p.", "The remaining notes are on the crystal's structure and ground state.", "r²SCAN can give a metal moments that are too large, or that the real one lacks, and can choose the wrong order.", "r²SCAN's large moments on Mn made several metals' volumes over 5% too large in our tests."], "caution": "The crystal's structure or ground state is in some doubt; see the notes after the results.", "structure": {"cell": {"a": 13.304, "b": 4.242, "c": 10.296, "beta": 121.09}, "sites": [["Ba", "4i", 0.3212, 0, 0.3615], ["Mn", "2a", 0, 0, 0], ["Mn", "4i", 0.1628, 0, 0.9279], ["Mn", "4i", 0.4746, 0, 0.8017], ["Ge", "4i", 0.0311, 0, 0.3288], ["Ge", "4i", 0.3489, 0, 0.9245]], "relaxed_in": "r²SCAN", "starting_structure": "a calculated one from the Open Quantum Materials Database"}, "values": {"filled_shells": {"Ba 5p": {"electrons_per_atom": 6.0, "centre_eV": -13.73, "lower_mark_eV": -13.9, "upper_mark_eV": -13.4}, "Mn 3d": {"electrons_per_atom": 5.6, "centre_eV": -3.11, "lower_mark_eV": -4.3, "upper_mark_eV": -1.1}, "Ge 4s": {"electrons_per_atom": 1.6, "centre_eV": -8.45, "lower_mark_eV": -9.8, "upper_mark_eV": -4.5}, "Ge 4p": {"electrons_per_atom": 3.8, "centre_eV": -2.3, "lower_mark_eV": -4.8, "upper_mark_eV": -0.6}}, "states_at_the_fermi_level_per_eV_per_atom": 0.36, "mean_states_per_eV_per_atom_in_ranges_from_the_fermi_level": {"−1.5 to 0 eV": 0.63, "−0.3 to 0 eV": 0.44, "0 to 0.3 eV": 0.3, "0 to 1.5 eV": 0.63}, "shares_at_the_fermi_level_percent": {"Mn 3d": 48, "Ge 4p": 33, "Ba 5d": 10, "Ge 4s": 1, "the rest": 8}, "states_at_the_fermi_level_per_eV_per_atom_of_its_element": {"Ba 5d": 0.19, "Mn 3d": 0.38, "Ge 4s": 0.013, "Ge 4p": 0.33}}, "ground_state": {"method": "r²SCAN", "program": "our DFT code", "energy_above_hull_meV_per_atom": 42, "magnetic_order": "ferrimagnetic", "kind_of_order_is_decided_in_this_method": false}, "notes_on_the_results": {"notes": ["Within 1.5 eV of the Fermi level the density of states, per eV and atom and averaged over about 0.1 eV, is highest (1.04) at +1.05 eV. Within 1.5 eV of the Fermi level it is lowest (0.28) at +0.15 eV.", "The remaining notes are on the crystal's structure and ground state.", "The magnetic order is undecided, since the lowest states are too close to rank with confidence.", "In its magnetic order, a distortion shifts atoms by up to 0.05 Å, which is averaged out in the structure that is given."]}, "run_times": {"this_property": ["Our DFT code, r²SCAN single point with density of states, 2 runs (11 atoms, 9×9×9 k-mesh, 17×17×17 k-mesh for the density of states, spin-polarised): 11 to 16 min each on 16 vCPUs (AMD EPYC).", "Of these, the runs added for the analysis of the shells (methods run: r²SCAN) used 3.0 vCPU-hours.", "Of these, the runs added for the analysis of the Fermi level (methods run: r²SCAN) used 4.2 vCPU-hours.", "A calculation may also rest on runs that weren't added for it."]}}